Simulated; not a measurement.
{"formula": "Hf10Ga3Sb3", "space_group": "P-62m", "property": "Bader charges", "method": {"name": "r²SCAN, with Bader's analysis of the density", "program": "our DFT code", "known_error": "In our tests on over 100 crystals, our DFT code's and VASP's mean charges of an element differed by 0.01 e in the median, and by about 0.3 e at most, in perchlorates, where our DFT code's match a calculation with all the electrons."}, "notes": ["Sites are numbered by element in the order of the structure's list, and are given only where an element's atoms differ by 0.05 e or more.", "A Bader charge is not an oxidation state: in a salt it's usually smaller, and in an alloy it also counts how the atoms share the space.", "Our own script averages the atoms' charges, and gives any maximum of the density on a bond between two like atoms of a non-metal or metalloid to those atoms.", "Electrons between the atoms, as in an electride, count as an atom's unless the density has a maximum there.", "The values leave out spin–orbit coupling."], "structure": {"cell": {"a": 8.2, "c": 5.622}, "sites": [["Hf", "3f", 0.2513, 0, 0], ["Hf", "3g", 0.7572, 0, 0.5], ["Hf", "4h", "1/3", "2/3", 0.2428], ["Ga", "3f", 0.6124, 0, 0], ["Sb", "3g", 0.3969, 0, 0.5]], "relaxed_in": "r²SCAN", "starting_structure": "a calculated one, made by putting other elements into a structure from the Materials Project or the Crystallography Open Database and relaxing it with the learned potential PET-OMat"}, "values": {"mean_charges_e": {"Hf": 1.03, "Ga": -1.62, "Sb": -1.81}, "charges_of_unlike_sites_e": {"Hf1": 1.13, "Hf2": 1.01, "Hf3": 0.96}, "mean_basin_volumes_Å3": {"Hf": 17.5, "Ga": 22.9, "Sb": 27.8}}, "ground_state": {"method": "r²SCAN", "program": "our DFT code", "energy_above_hull_meV_per_atom": 34, "magnetic_order": "none"}, "run_times": {"this_property": ["Our DFT code, r²SCAN single point with Bader charges (16 atoms, 324 k-points): 3.2 min on 4 vCPUs (Intel Xeon)."]}}